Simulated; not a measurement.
{"formula": "HgBeSe2", "space_group": "I-42d", "property": "point defect", "of": {"defect": "Hg on Se's site"}, "method": {"name": "r²SCAN supercell at one k-point, searched from several starting structures in PBEsol, corrected for its size, and set against HSE06's band edges", "program": "VASP 6.6.1, with our DFT code for the band edges and the permittivity, and pydefect 0.10.1 for the correction"}, "notes": ["Charges from +2 to −4 were calculated, in a supercell of 48 atoms whose images lie 10.6 Å apart. There, at one mean-value k-point, away from Γ, VASP relaxed 21 defect structures with PBEsol, and then, with r²SCAN, the best at each charge that the defect held. A relaxation stops, often at its first step in the second functional, once it is predicted to gain under 4 meV more in the first or 8 meV in the second, and that gain is counted. One that runs out of steps may have up to 50 meV left. The size correction (after Kumagai and Oba) uses a static permittivity of 14.3 to 17.9 by axis.", "The band edges are HSE06's, by our DFT code, 1.9 eV apart. Aligned by the mean electrostatic potential, HSE06's valence-band top lies 0.29 eV below r²SCAN's, and its conduction-band bottom 0.18 eV above r²SCAN's, whose gap is 1.38 eV with the supercell's settings. These values leave out spin–orbit coupling, which narrows the ground state's gap by 0.08 eV. Unless it is said below, a deep level stays put while those edges move, so its depth changes by that edge's shift.", "Only the nearest neighbours are listed, so longer bonds may be left out.", "The remaining notes are on the crystal's structure and ground state.", "The gap in r²SCAN is typically 20 to 30% too narrow, by our tests."], "caution": "Some of these results are doubtful; see the notes after them.", "structure": {"cell": {"a": 5.743, "c": 10.849}, "sites": [["Hg", "4a", 0, 0, 0], ["Be", "4b", 0, 0, 0.5], ["Se", "8d", 0.3128, 0.25, 0.125]], "relaxed_in": "r²SCAN", "starting_structure": "a calculated one from the Alexandria database"}, "values": {"stable_charges": null, "transition_levels": null, "formation_energy_with_fermi_level_at_valence_band_top_eV": null, "formation_energy_with_fermi_level_in_mid_gap_eV": null}, "ground_state": {"method": "r²SCAN", "program": "our DFT code", "energy_above_hull_meV_per_atom": 30, "magnetic_order": "none"}, "notes_on_the_results": {"notes": ["The defect's levels aren't settled, since at a charge of −4 the whole cell rearranged. Started from the same rearrangement, the perfect supercell gains nothing that matters in PBEsol, so the rearrangement is the defect's own, and reaches too far for this cell.", "The study goes on without counting those runs of the defect, so none of the numbers below is settled. That leaves no calculated state at a charge of −4, though one there may be stable. It may lie far lower, so any formation energy below may be far too high, and any charge beyond those that were calculated is a guess. As the Fermi level rises through the gap, the defect's charge goes from +2 to +1, then 0. (+2/+1) lies 1.36 eV above the valence-band top and 0.49 eV below the conduction-band bottom: its electron traps itself on a pair of Hg that were 3.08 Å apart. That comes from the closed shell's own orbital, counted from the band edge, which avoids the self-interaction that spreads such a carrier. This level moves with that edge, so HSE06's shift is no part of its depth. In our tests an electron that spreads this far over its neighbours came out up to 1 eV deeper than in HSE06, where that charge often wasn't stable. (+1/0) lies 1.39 eV above the valence-band top and 0.46 eV below the conduction-band bottom.", "At a charge of 0, it has 2 Be at 2.41 to 2.57 Å and 2 Hg at 2.91 to 3.00 Å, where Se had 2 Be at 2.25 Å and 2 Hg at 2.67 Å, and lies 0.6 Å off the site, and one Hg atom has moved 0.8 Å off its site. At a charge of +2, it has 2 Be at 2.71 to 2.75 Å and 2 Hg at 3.07 Å, where Se had 2 Be at 2.25 Å and 2 Hg at 2.67 Å. At a charge of +1 the defect has the trapped electron. It is shared by two Hg, which close from 3.08 to 2.81 Å and hold 30% and 14% of its orbital.", "Formation energy, not settled: 1.44 eV with the Fermi level in mid-gap (−0.42 eV at the valence-band top and 2.34 eV at the conduction-band bottom), under the conditions of growth that favour the defect most, with chemical potentials, counted from the elements at 0 K, of 0.00 eV for Hg and −0.52 eV for Se, in equilibrium with elemental Hg and solid HgSe from the Materials Project. Under the conditions that favour it least, it costs 1.04 eV more. Where the energy is below zero, the defect would form until it had moved the Fermi level. These energies put the crystal 30 meV per atom above its competing phases of other formulas, which is within the functional's error, so it is taken as level with them, which narrows the chemical potentials' range or fixes them.", "At a charge of +1 the defect can capture a hole from the valence-band top, which frees 1.36 eV. Its luminescence isn't settled, since its levels aren't, so these numbers are only for information. The atoms then move, by 8.8 amu^½ Å in mass-weighted distance, and give 0.47 eV to phonons, so the emission peaks at 0.89 eV. Of that relaxation, 0.12 eV is the correction for the cell's size, mostly for the ions' polarisation beyond it. The motion and its forces are only those within the cell. By the forces that set off that motion, the phonons' mean energy is 23 meV, and so the Huang–Rhys factor is 21. That makes the band 0.24 eV wide at half its height in the cold, and 0.38 eV at 300 K. The two states' parabolas cross 0.42 eV up, which is the classical barrier to capture without light. Any error in HSE06's gap passes into these energies.", "At a charge of −4 at least one starting structure didn't settle, or rearranged the whole cell, and is left out.", "These further numbers aren't settled. A state at a charge of −4 isn't counted, since the whole cell rearranged. If it is counted, then by r²SCAN's own states, at +2, +1, 0, −1, −2 and −4, without the trapped one, the uncounted state at a charge of −4 misses being stable by 1.66 eV."], "on_the_method": {"known_error": "This sort of defect wasn't checked systematically, but donors' levels deeper than 0.1 eV were 0.4 eV from measured ones on average, and anion vacancies' 0.6 eV; formation energies were 0.5 eV off for Schottky and Frenkel pairs, nearly all in halides, and a like calculation of neutral oxygen vacancies was 0.8 eV off."}}, "run_times": {"this_property": ["Our DFT code, r²SCAN single point (8 atoms, 75 k-points): 6 s on 4 vCPUs (AMD EPYC).", "Our DFT code, HSE06 single point with band energies (8 atoms, 75 k-points, bands at 1 k-point): 32 s on 16 vCPUs (AMD EPYC).", "Our DFT code, r²SCAN single point with band energies (8 atoms, 5×5×5 k-mesh, bands at 4 k-points): 8 s on 4 vCPUs (AMD EPYC).", "Our DFT code, r²SCAN DFPT Γ-point phonons, permittivity and Born charges with their ground state (8 atoms, 147 k-points, further k-points of its own for the field's response): 46 s on 16 vCPUs (AMD EPYC).", "pydefect, finite-size charge corrections, 26 runs: 2 to 3 s each on 4 vCPUs, summing to 54 s.", "Its runs, timed or not, include those on the perfect crystal, and any on an element, but not those behind its hull of competing phases."]}}